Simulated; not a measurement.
{"formula": "BaCuMg2Se4", "space_group": "Cmcm", "property": "Bader charges", "method": {"name": "r²SCAN, with Bader's analysis of the density", "program": "our DFT code", "known_error": "In our tests on over 100 crystals, our DFT code's and VASP's mean charges of an element differed by 0.01 e in the median, and by about 0.3 e at most, in perchlorates, where our DFT code's match a calculation with all the electrons."}, "notes": ["Sites are numbered by element in the order of the structure's list, and are given only where an element's atoms differ by 0.05 e or more.", "A Bader charge is not an oxidation state: in a salt it's usually smaller, and in an alloy it also counts how the atoms share the space.", "Our own script averages the atoms' charges, and gives any maximum of the density on a bond between two like atoms of a non-metal or metalloid to those atoms.", "Electrons between the atoms, as in an electride, count as an atom's unless the density has a maximum there."], "structure": {"cell": {"a": 4.005, "b": 13.734, "c": 13.76}, "sites": [["Ba", "4c", 0, 0.1187, 0.25], ["Cu", "4c", 0, 0.8415, 0.25], ["Mg", "8f", 0, 0.3755, 0.0544], ["Se", "4a", 0, 0, 0], ["Se", "4c", 0, 0.4351, 0.25], ["Se", "8f", 0, 0.2576, 0.6073]], "relaxed_in": "r²SCAN", "starting_structure": "a calculated one from the Alexandria database"}, "values": {"mean_charges_e": {"Ba": 1.43, "Cu": 0.43, "Mg": 1.69, "Se": -1.31}, "charges_of_unlike_sites_e": {"Se1": -1.58, "Se2": -1.13, "Se3": -1.27}, "mean_basin_volumes_Å3": {"Ba": 26.4, "Cu": 13.4, "Mg": 6.4, "Se": 34.2}}, "ground_state": {"method": "r²SCAN", "program": "our DFT code", "energy_above_hull_meV_per_atom": 100, "magnetic_order": "none"}, "run_times": {"this_property": ["Our DFT code, r²SCAN single point with Bader charges (16 atoms, 240 k-points): 23 s on 16 vCPUs (AMD EPYC)."]}}